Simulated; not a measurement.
{"formula": "SrFe2As2", "space_group": "I4/mmm", "property": "relaxed structure and ground state", "method": {"name": "r²SCAN+D4", "program": "dft", "in_general": "The crystal is relaxed with density functional theory in a plane-wave PAW code, using r²SCAN+D4, with spin. That is r²SCAN, a meta-GGA functional, with the D4 correction for dispersion forces. DFT starts from a learned potential's guess (PET-MAD or PET-OMat) where that lies near the starting structure, and from the starting structure too where the guess goes far. A few collinear magnetic orders are tried wherever a moment survives, and the relaxation keeps the starting symmetry unless such an order lowers it. All this is at 0 K, for perfectly ordered crystals, without zero-point energy, spin–orbit coupling or a Hubbard U. D4 adds an attraction between pairs of atoms, whose strength goes by their elements, their numbers of neighbours and their estimated charges, and a term for triples. For many elements the pairs' strength can change abruptly with the number of neighbours, which put steps of up to 40 meV per atom in the energies of their measured crystals as we scaled the cells. Such steps turned up with Be, Na, Mg, K, Ca, Cr, Mn, Fe, Co, Ni, Rb, Sr, Tc, Ru, Pd, In, Sn, Cs, Ba, Eu, Re, Os, Tl and Pb, though seldom with some of them. Smaller ones, of up to about 7 meV per atom, also turned up with some of the other elements, most often Mo and W.", "caveats": ["In our tests, without D4, r²SCAN made most magnetic metals' net moments too large, a few by over half. A weak moment can be several times too large, and even a large one may not be real.", "r²SCAN puts the magnetic metals Cr, Fe and Co too low in energy beside many of their compounds, so one that has been made can seem unstable, most of all where that element is among its competing phases. In our tests, the formation energies of CoSb, Co₂P, Zr₂Co, HfCo₂, FeGe, FeSi and Cr₃Si lay about 0.1 to 0.2 eV per atom above measured ones, but those of Pt's alloys with Cr or Fe (CrPt₃, FePt, FePt₃ and Fe₃Pt) lay about as far below."]}, "notes": ["r²SCAN puts the magnetic metals Cr, Fe and Co too low in energy beside many of their compounds, so one that has been made can seem unstable, most of all where that element is among its competing phases. In our tests, the formation energies of CoSb, Co₂P, Zr₂Co, HfCo₂, FeGe, FeSi and Cr₃Si lay about 0.1 to 0.2 eV per atom above measured ones, but those of Pt's alloys with Cr or Fe (CrPt₃, FePt, FePt₃ and Fe₃Pt) lay about as far below.", "In our tests, without D4, r²SCAN made most magnetic metals' net moments too large, a few by over half. A weak moment can be several times too large, and even a large one may not be real.", "The dispersion term of r²SCAN+D4 can change abruptly with an atom's number of neighbours. As we scaled measured crystals' cells, this put steps of up to 39 meV per atom in the energies of some with Fe, and of up to 14 meV per atom in the energies of some with Sr. We didn't check this crystal or its elements' references for such a step. One could make its cell and energy wrong."], "values": {"volume_Å3_per_atom": 19.72, "density_g_per_cm3": 5.88, "formation_energy_eV_per_atom": -0.639, "band_gap_eV": 0.0, "magnetic_order": "antiferromagnetic", "net_spin_moment_μB_per_formula_unit": 0.0, "largest_atomic_spin_moment_μB": 2.84}, "structure": {"cell": {"a": 3.958, "c": 12.589}, "sites": [["Sr", "2a", 0, 0, 0], ["Fe", "4d", 0, 0.5, 0.25], ["As", "4e", 0, 0, 0.3616]], "relaxed_in": "r²SCAN+D4", "starting_structure": "a measured one from the Crystallography Open Database", "before_relaxation": {"space_group": "I4/mmm", "cell": {"a": 3.924, "c": 12.364}, "sites": [["Sr", "2a", 0, 0, 0], ["Fe", "4d", 0, 0.5, 0.25], ["As", "4e", 0, 0, 0.36]]}}, "measured": ["Measured at 297 K: a = 3.924 Å and c = 12.364 Å (Journal of Physics: Condensed Matter 20, 452201_1, 2008; COD 9016374). The relaxed volume is 3.6% larger. In the measured cell, the relaxed fractional coordinates put every atom within 0.02 Å of its measured place."], "notes_on_the_results": {"notes": ["Relaxed SrFe₂As₂: space group I4/mmm, 5 atoms in the primitive cell, 19.72 Å³ per atom, 5.88 g/cm³", "Neighbours: Sr has 8 As at 3.30 Å [SrAs₈ cube]. Fe has 4 As at 2.43 Å and 4 Fe at 2.80 Å [FeAs₄ tetrahedron]. As has 4 Fe at 2.43 Å and 4 Sr at 3.30 Å. The shortest Sr–Fe distance is 3.72 Å and Sr–Sr 3.96 Å.", "Formation energy: −0.639 eV per atom, from fcc Sr (space group Fm-3m, ferromagnetic in r²SCAN+D4, unlike the real metal; the moments lower it by about 8 meV per atom), ferromagnetic bcc Fe (space group Im-3m) and grey As (space group R-3m).", "Magnetism: antiferromagnetic, with no net moment. Spins are opposed in half of the Fe–Fe pairs at 2.80 Å and in all at 3.96 Å. The moments within atomic spheres, whose radii are about 0.4 of each atom's shortest bond and so grow with it, are Fe ±2.84 μB.", "This is the lowest state found from ten collinear starts. On the structure relaxed from parallel spins, rougher runs with fewer k-points give the states these energies in meV per Fe, by the share of Fe–Fe pairs that are opposed: this order (half at 2.74 Å, all at 3.88 Å and all at 6.42 Å), −169; half at 2.74 Å, all at 3.88 Å and half at 6.42 Å, −163; half at 2.74 Å, all at 3.88 Å and none at 6.42 Å, −157; half at 2.74 Å, half at 3.88 Å and half at 6.42 Å, −75; parallel, 0; all at 2.74 Å, none at 3.88 Å and none at 6.42 Å, +65. With each relaxed and with the full k-points, this state lies 220 meV per Fe below parallel spins. The list leaves out further states, from −47 up.", "This order strains the crystal by up to 2.0%, which is averaged out in the structure above.", "Band gap (r²SCAN+D4): none, as the valence and conduction bands overlap, by at least 0.39 eV. The density of states at the Fermi level, averaged over about 0.1 eV, is 0.09 per eV per atom."]}, "run_times": {"this_calculation": ["r²SCAN+D4 single point, 13 runs: from 4 s (5 atoms, 100 k-points, spin-polarised) to 11 s (10 atoms, 200 k-points, spin-polarised, light settings) on 4 vCPUs (AMD EPYC), summing to 1.7 min.", "r²SCAN+D4 single point, 5 runs (spin-polarised): from 5 s (10 atoms, 288 k-points, light settings) to 21 s (20 atoms, 256 k-points) on 16 vCPUs, summing to 69 s.", "r²SCAN+D4 relaxation, 4 runs (5 atoms, 400 k-points): from 6 s (2 steps) to 22 s (spin-polarised, 9 steps) on 4 vCPUs (AMD EPYC), summing to 50 s.", "r²SCAN+D4 relaxation, 2 runs (spin-polarised): 15 s (10 atoms, 200 k-points, 6 steps) and 21 s (20 atoms, 100 k-points, 5 steps) on 16 vCPUs.", "r²SCAN+D4 single point with band energies, 4 runs (10 atoms, 512 k-points, spin-polarised): from 8 s (bands at 12 k-points) to 98 s (bands at 623 k-points) on 16 vCPUs (AMD EPYC), summing to 2.4 min.", "Together these used 76 vCPU-minutes."]}}